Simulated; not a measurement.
{"formula": "Nb2BeGe", "space_group": "P2_1/m", "property": "electric field gradients and quadrupole couplings", "method": {"name": "r²SCAN", "program": "dft", "known_error": "In our tests on 74 crystals, 83 quadrupole couplings of various elements lay typically 10% from the measured ones, and within 25% four times in five, though small ones can be far off."}, "notes": ["The gradients are for atoms at rest. Vzz is the tensor's principal value of largest size. A coupling is the size of eQVzz/h, for the isotope's tabulated quadrupole moment Q (Stone, IAEA, INDC(NDS)-0833, 2021). A site's number counts its element's sites in the structure's order."], "caution": "Some of these results are doubtful; see the notes after them.", "structure": {"cell": {"a": 5.068, "b": 3.537, "c": 7.003, "beta": 110.36}, "sites": [["Nb", "2e", 0.1883, 0.25, 0.4283], ["Nb", "2e", 0.1992, 0.25, 0.9184], ["Be", "2e", 0.6546, 0.25, 0.2888], ["Ge", "2e", 0.6382, 0.25, 0.7827]], "relaxed_in": "r²SCAN", "starting_structure": "a calculated one from the Open Quantum Materials Database"}, "values": {"sites": {"Nb1": {"Vzz_1e21_V_per_m2": -2.67, "asymmetry": 0.41, "Vzz_axis": "towards a neighbouring Be", "isotope": "93Nb", "quadrupole_coupling_size_MHz": 20.6, "highest_NQR_line_MHz": 3.39}, "Nb2": {"Vzz_1e21_V_per_m2": 1.14, "asymmetry": 0.95, "Vzz_axis": "along b", "isotope": "93Nb", "quadrupole_coupling_size_MHz": 8.8, "highest_NQR_line_MHz": 1.35}, "Be": {"Vzz_1e21_V_per_m2": 0.11, "asymmetry": 0.6, "isotope": "9Be", "quadrupole_coupling_size_MHz": 0.136, "highest_NQR_line_MHz": 0.072}, "Ge": {"Vzz_1e21_V_per_m2": -1.34, "asymmetry": 0.42, "isotope": "73Ge", "quadrupole_coupling_size_MHz": 6.35, "highest_NQR_line_MHz": 1.04}}}, "ground_state": {"method": "r²SCAN", "program": "dft", "energy_above_hull_meV_per_atom": 0, "magnetic_order": "none"}, "notes_on_the_results": {"notes": ["By Löwdin's projections, Nb1's d orbitals hold 4.23 electrons, and dxy + dx²−y² − (dxz + dyz)/2 − dz² is −0.01, with z along the axis of Vzz; Nb2's d orbitals hold 4.29 electrons, and dxy + dx²−y² − (dxz + dyz)/2 − dz² is +0.04, with z along the axis of Vzz. These counts move charge from anions to cations, so they compare only between sites with like neighbours, and to about 0.03 electron. A positive imbalance makes Vzz more positive, but uneven p orbitals, which aren't counted, often outweigh it.", "At Be and Ge, a coarser mesh of k-points may change the gradient by up to a quarter, or by 0.04 × 10²¹ V/m² where it is small.", "Where the asymmetry is near 1, Vzz's sign and axis say little."]}, "run_times": {"this_property": ["r²SCAN single point with electric field gradients, 2 runs (8 atoms): 16 s (1,584 k-points) and 34 s (3,360 k-points) on 16 vCPUs (Intel Xeon).", "r²SCAN single point (8 atoms, 756 k-points): 17 s on 16 vCPUs (Intel Xeon).", "Together these used 18 vCPU-minutes."]}}